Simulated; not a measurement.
{"formula": "CdO", "space_group": "Fm-3m", "property": "the optical frequencies, with the atoms that move in each", "method": {"name": "lattice dynamics at Γ, starting from the crystal as relaxed in optB86b-vdW", "program": "VASP 6.6.1", "run_in": "optB86b-vdW", "as_run": ["VASP calculated the vibrations at Γ from displacements in optB86b-vdW, for the relaxed crystal."], "in_general": "The harmonic frequencies at the zone centre of the primitive cell are calculated in the ground state's own method and magnetic order, for a metal or an insulator. They leave out the longitudinal shift, anharmonicity and the rest of the zone, so they can't show that a crystal is stable. Against 15 or more crystals' measurements, r²SCAN's and HSE06's highest frequency was typically 2 or 3% off, more if soft. Our DFT code gives the force constants, or VASP the forces on displaced atoms, from which our own scripts take them. The scripts impose the crystal's symmetry and the acoustic sum rule, and find the modes."}, "notes": ["VASP calculated the vibrations at Γ from displacements in optB86b-vdW, for the relaxed crystal."], "structure": {"cell": {"a": 4.719}, "sites": [["Cd", "4a", 0, 0, 0], ["O", "4b", 0.5, 0.5, 0.5]], "relaxed_in": "optB86b-vdW", "starting_structure": "a measured one from the Crystallography Open Database"}, "values": {"lowest_optical_vibration_at_Γ_in_cm⁻¹": 254, "highest_vibration_at_Γ_without_the_longitudinal_shift_in_cm⁻¹": 254}, "notes_on_the_results": {"notes": ["Optical vibrations at Γ in cm⁻¹: 254 (×3). Its kinetic energy is 88% O and 12% Cd.", "Each element's frequency in cm⁻¹, if one of its atoms moved in every primitive cell, all in step, with the other atoms held, as a root mean square over sites and directions: Cd 89 and O 237. That leaves out the forces between an atom and its own copies, the nearest 3.3 Å away, so an atom that moved alone could be far faster. The root mean square of all the frequencies at Γ, with the three acoustic ones as zero, is 179 cm⁻¹."]}, "run_times": {"this_calculation": ["VASP, optB86b-vdW forces in one displaced cell for Γ phonons, 2 runs (2 atoms, 20×20×20 k-mesh): 53 to 61 s each on 16 vCPUs (AMD EPYC)."]}}